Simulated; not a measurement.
{"step": "Al(Me-amd)(CH3)* → Al(Me-amd)* + CH3*", "abbreviations": {"Me-amd": "N,N'-dimethylacetamidinate, C4H9N2"}, "face": "Co(0001)", "about": "Part of a network of reactions for the thermal atomic layer deposition of Co on itself. The slab was cut from the crystal at rev-vdW-DF2's lattice (a = 2.478, c = 4.003 Å), and is 6.0 Å thick, with its lowest 50% of atoms held. It's a magnet in rev-vdW-DF2, with up to 1.7 μB on an atom, and the learned potentials that proposed its structures take no spin. In rev-vdW-DF2's tests of this slab with Cl, CO and an adatom, a finer k-mesh than the energies' moved an energy of adsorption by up to 0.02 eV (1.2%), a wider cell (where the site was the same) by 0.01 eV (0.7%), and more held layers by 0.02 eV (0.9%), where the percentages are of those energies' mean size. r²SCAN+rVV10 makes the clean slab a stronger magnet than rev-vdW-DF2 does (1.80 μB an atom against 1.67), and can stand apart on it: counted from CH₄ and H₂, it puts a C atom 0.67 eV higher, against at most 0.13 on the pure metals without spin.", "method": "Plane-wave PAW DFT in our DFT code. rev-vdW-DF2 made the structures and vibrations, from starts that learned potentials proposed, and r²SCAN+rVV10, optB88-vdW and RPBE are single points on those structures. optB88-vdW is close kin to rev-vdW-DF2, so their agreement shows little, and RPBE has no dispersion, so it binds large fragments too weakly. A star marks what is adsorbed. Each fragment is alone in its cell on a clean face, where a film that grows is crowded and rough. Energies are electronic, with no zero-point energy unless they say so. The slab is Co64, with its lowest 32 atoms held, in a cell of 0.85 nm² by 22.5 Å, with a dipole correction. Its k-mesh is 2×2 shifted for structures and 3×3 shifted for energies, which are extrapolated from a Gaussian smearing of 0.2 eV. Each energy had a search for lower electronic states. rev-vdW-DF2's also tested for a magnet, and the other methods have spin only where it found one. Wavenumbers are with the slab held still, so by the reduced mass the stretch of a bond to one of its atoms is too low, by up to about half where that atom is much the lighter. Reactants and products are each at their lowest found, and apart, from runs that aren't among those timed here. Atoms count as bonded within 1.22 times the sum of their covalent radii plus 0.1 Å, and hollows of different stacking aren't told apart.", "search": "The learned potential PET-MAD began 18 scans and 40 guesses with the bonds half made, and refined the lowest, which it also tried at 24 other places. Another learned potential climbed from 32 copies of the lowest tops. DFT tried 3 of the lowest paths, and a lower one may exist. Moves between sites and conformers are taken to be faster than the step. One calculator jumped between all these structures, which is the likely cause of any warning on its trajectory's energy.", "known_errors": ["Against 15 barriers of small molecules on Ru, Rh, Ir and NiAl, derived from measurements (three are those of functionals that match molecular beams, one of them RPBE), the mean absolute error was 0.41 eV (46% of the mean size) in rev-vdW-DF2, 0.50 (55%) in r²SCAN+rVV10, 0.35 (39%) in optB88-vdW and 0.16 (18%) in RPBE. On average rev-vdW-DF2 put the 7 from the gas 0.56 eV (77%) too low, the 5 splittings on the surface 0.29 eV (31%) too low and the 3 recombinations 0.28 eV (22%) too high. In rev-vdW-DF2, 29 differences between them of over 0.2 eV (0.87 on average) were 58% off, and 86% had the right sign. So rev-vdW-DF2 missed our pass mark (0.2 eV and 25%, with differences under 50% off and 85% right in sign). RPBE met it. Trends between faces are barely tested. No measured case had a halogen, a precursor or a large ligand, or was on Mo or a silicide.", "In all 26 whole reactions that were checked against tabulated enthalpies (of metal halides, carbonyls and RuO₄), all four methods put the way from the gaseous precursor to the film too far uphill, by a mean 1.6 to 1.9 eV a molecule (47% to 57% of the mean size). Their spread doesn't show this error, and how it's shared among the steps is unknown.", "A random 162 steps were searched again on PET-MAD alone, about three times as hard and from another seed. In rev-vdW-DF2 its top was over 0.1 eV lower (about 14% of a typical barrier) in 24, and that much higher in 11. Only 10 of the lower ones were converged saddles that lead to the products, and those were at most 0.5 eV lower.", "As a test of the program alone, VASP made r²SCAN+rVV10 single points on the same structures for 1099 steps of smaller fragments without spin. Its barriers differed from our DFT code's by a mean 0.004 eV (0.6% of their mean size), and by at most 0.03."], "outcome": "The top is a saddle that was converged on DFT's forces, with a negative curvature along its mode. DFT relaxations from its two sides gave the structures before and after it. Those could stop at 0.05 eV/Å, so either may be a shelf and no true minimum.", "top_above_the_reactants_eV": {"r²SCAN+rVV10": 1.84, "optB88-vdW": 1.7, "RPBE": 2.33}, "reaction_energy_eV": {"rev-vdW-DF2": -0.1, "r²SCAN+rVV10": -0.08, "optB88-vdW": 0.03, "RPBE": -0.52, "range": "0.55 eV, 301% of their mean size (0.13 eV without RPBE)", "signs": "too near zero to tell"}, "rates": {"about": "By transition-state theory, at kT/h over the highest in free energy of the top and the two sides, with no tunnelling, diffusion or count of equivalent paths. Where two fragments meet, a constant is per site, and is to be multiplied by both coverages. The adsorbate's atoms vibrate harmonically on a rigid slab, with imaginary modes and those under 50 cm⁻¹ raised to that, which understates the entropy of what is loosely bound.", "°C": [200, 300, 400], "forward": {"rev-vdW-DF2_zero_point_change_to_the_top_eV": -0.08, "rev-vdW-DF2_prefactor_over_the_top_at_300_°C_per_s": "1.6e+10", "log10_rate_constant_per_s": {"rev-vdW-DF2": [-4.6, -2.1, -0.3], "r²SCAN+rVV10": [-8.4, -5.2, -3.0], "optB88-vdW": [-6.9, -4.0, -1.9], "RPBE": [-13.7, -9.6, -6.7], "range": [9.1, 7.5, 6.4], "range_without_RPBE": [3.8, 3.1, 2.7]}}, "backward": {"rev-vdW-DF2_zero_point_change_to_the_top_eV": -0.04, "rev-vdW-DF2_prefactor_over_the_top_at_300_°C_per_s": "4.7e+09", "log10_rate_constant_per_s": {"rev-vdW-DF2": [-6.6, -3.8, -1.9], "r²SCAN+rVV10": [-10.2, -6.8, -4.4], "optB88-vdW": [-7.6, -4.6, -2.6], "RPBE": [-20.2, -15.0, -11.4], "range": [13.6, 11.2, 9.5], "range_without_RPBE": [3.6, 3.0, 2.5]}}}, "in_rev-vdW-DF2": {"apart": {"Al(Me-amd)(CH3)*": "Al to 3 Co; N to 1 Co (×2)", "Al(Me-amd)*": "Al to 3 Co", "CH3*": "C to 3 Co"}, "along_the_path": {"before": {"eV_against_the_top_on_the_structures_mesh": -1.43, "parting_Al1–C2_Å": 1.97, "bonded": "Al to 3 Co; N to 1 Co (×2); C to 1 Co"}, "top": {"eV_against_the_top_on_the_structures_mesh": 0.0, "parting_Al1–C2_Å": 2.53, "bonded": "Al to 3 Co; C to 3 Co; H to 1 Co; N to 1 Co (×2); C to 1 Co"}, "after": {"eV_against_the_top_on_the_structures_mesh": -0.72, "parting_Al1–C2_Å": 3.96, "bonded": "Al to 3 Co; C to 3 Co; N to 1 Co (×2); C to 1 Co"}}, "at_the_top": {"bonds_to_the_slab_Å": {"Al1–Co(s)": [2.23, 2.48, 2.52], "C2–Co(s)": [2.07, 2.27, 2.35], "H3–Co(s)": [1.83], "N10–Co(s)": [2.08], "C11–Co(s)": [2.05], "N16–Co(s)": [2.06]}, "own_bonds_Å": {"Al1–C2": 2.53, "C2–H3": 1.15, "Al1–N10": 1.9, "C6–N10": 1.46, "Al1–C11": 2.44, "N10–C11": 1.47, "C11–C12": 1.51, "Al1–N16": 1.91, "N16–C17": 1.46}, "bader_charge_e": 0.06, "bader_charges_e": {"Al1": 1.96, "C2": -0.44, "C6": 0.33, "N10": -1.28, "C11": 0.42, "C12": 0.02, "N16": -1.28, "C17": 0.33}, "work_function_eV": {"clean": 5.21, "with_it": 3.45}, "d_band_centre_of_the_bonded_atoms_when_clean_eV": -1.39, "moment_of_the_cell_μB": {"clean": 106.89, "with_it": 104.4}, "largest_move_of_a_slab_atom_Å": 0.17, "wavenumbers_cm-1": "127i 66 91 106 125 164 184 192 246 255 274 291 297 301 313 328 343 357 383 413 550 556 589 616 694 712 784 1000 1023 1072 1087 1093 1115 1153 1159 1162 1192 1337 1349 1385 1390 1406 1409 1418 1427 1433 1439 1446 2412 2587 2666 2843 2849 2867 2919 2921 2983 2984 3000 3032", "structure_Å": "Al1 0.00 0.00 1.92; C2 -2.11 -1.38 1.77; H3 -2.28 -2.52 1.82; H4 -1.71 -1.26 2.81; H5 -3.13 -0.89 1.92; C6 0.53 2.95 2.81; H7 1.14 3.79 2.43; H8 0.74 2.83 3.88; H9 -0.52 3.23 2.68; N10 0.79 1.72 2.07; C11 2.15 1.15 2.06; C12 3.09 1.66 3.13; H13 4.08 1.19 3.02; H14 3.24 2.74 3.02; H15 2.70 1.45 4.15; N16 1.88 -0.30 2.07; C17 2.76 -1.18 2.82; H18 3.80 -1.13 2.45; H19 2.75 -0.94 3.90; H20 2.42 -2.22 2.69; Co(s) -1.09 -0.70 0.10; Co(s) 1.58 -0.66 0.06; Co(s) 0.29 1.61 0.05; Co(s) -3.49 -0.61 0.01; Co(s) -2.21 -2.81 0.01; Co(s) 2.75 1.51 0.14"}}, "run_times": ["a search for a fragment's poses with the learned potential PET-MAD (84 atoms): 718 s on 16 vCPUs (AMD EPYC).", "a search for a step's saddles with the learned potential PET-MAD (84 atoms): 1,700 s on 16 vCPUs (AMD EPYC).", "rev-vdW-DF2 search for a saddle and its ends in our DFT code, with the learned potential PET-MAD choosing the steps (84 atoms): 3,513 s on 16 vCPUs (AMD EPYC).", "rev-vdW-DF2 relaxation of a slab in our DFT code (64 atoms): 82 s on 16 vCPUs (Intel Xeon).", "rev-vdW-DF2 single point on a slab in our DFT code, with a search for lower electronic states, 3 runs (64 to 84 atoms): 138 to 294 s each on 16 vCPUs (AMD EPYC, Intel Xeon).", "r²SCAN+rVV10 single point on a slab in our DFT code, with a search for lower electronic states, 2 runs (64 to 84 atoms): 241 to 272 s each on 16 vCPUs (AMD EPYC).", "optB88-vdW single point on a slab in our DFT code, with a search for lower electronic states, 2 runs (64 to 84 atoms): 277 to 344 s each on 16 vCPUs (Intel Xeon).", "RPBE single point on a slab in our DFT code, with a search for lower electronic states, 2 runs (64 to 84 atoms): 124 to 163 s each on 16 vCPUs (AMD EPYC).", "searches for saddles and their ends with a learned potential, and not DFT (84 atoms): 39 s on one shared H100.", "rev-vdW-DF2 force constants of an adsorbate by finite differences in our DFT code, 4 runs (84 atoms): 717 to 1,159 s each on 16 vCPUs (AMD EPYC, Intel Xeon)."]}